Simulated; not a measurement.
{"material": "amorphous Hf₉₀La₁₀ oxide", "nominal_atomic_percent": {"Hf": 30.51, "La": 3.39, "O": 66.1}, "how_its_cells_were_made": "The learned potential PET-MAD-S 1.6 cooled 6 melts of about 100 atoms (starting temperature 4300 to 4500 K) at 94 to 99 K/ps, with its pressure corrected to DFT's, to 45% of their starting temperature, and then to 300 K in a few ps. VASP, in r²SCAN+rVV10 without spin, then relaxed each glass's atoms and volume at 0 K. Springs kept the hot anions from pairing. So fast a quench leaves more disorder than a real glass has, and the composition may really crystallise or unmix.", "cell": "Number 1 of 6. One cell's values scatter about the glass's.", "atoms_in_the_cell": {"Hf": 30, "La": 4, "O": 66}, "structure": {"method": "A learned potential's quench, last relaxed in r²SCAN+rVV10 by our DFT code.", "cubic_cell_side_angstrom": 10.886, "positions_angstrom": {"Hf": [[2.71, 3.61, 5.21], [3.87, 6.33, 10.57], [4.55, 4.6, 2.53], [6.4, 7.36, 4.19], [1.13, 10.09, 4.46], [6.56, 1.31, 2.46], [9.68, 5.36, 7.65], [0.44, 10.71, 0.79], [10.36, 2.24, 2.71], [8.93, 5.71, 1.97], [1.7, 0.32, 8.11], [3.41, 8.46, 7.47], [6.78, 0.04, 9.73], [7.9, 8.68, 0.85], [10.69, 5.03, 4.75], [1.79, 3.44, 8.34], [3.34, 9.63, 10.62], [0.4, 7.79, 9.99], [4.28, 2.29, 10.18], [4.43, 9.02, 2.58], [9.74, 2.86, 10.31], [5.02, 5.19, 6.93], [0.24, 7.95, 2.22], [7.55, 2.26, 7.84], [2.95, 7.11, 4.65], [3.22, 1.21, 2.63], [0.03, 1.99, 6.14], [1.29, 4.88, 0.39], [10.8, 8.43, 6.8], [7.23, 8.11, 7.39]], "La": [[7.3, 3.69, 4.7], [5.11, 10.74, 5.7], [8.67, 10.62, 5.02], [6.99, 5.04, 9.95]], "O": [[3.23, 3.14, 3.27], [4.95, 5.76, 8.9], [4.53, 8.61, 4.57], [5.36, 8.83, 7.34], [7.42, 5.87, 3.32], [0.44, 10.76, 6.52], [2.06, 8.32, 3.28], [6.41, 8.55, 2.43], [2.98, 1.83, 8.75], [5.09, 0.03, 3.04], [1.91, 6.4, 9.95], [1.27, 9.01, 8.42], [8.53, 1.4, 2.92], [1.94, 5.39, 4.69], [6.16, 3.29, 2.65], [0.17, 3.5, 1.18], [4.66, 4.35, 4.95], [2.87, 3.92, 10.16], [10.39, 8.93, 4.85], [1.94, 8.56, 5.85], [3.66, 6.74, 6.49], [10.69, 6.22, 3.16], [0.14, 9.94, 2.6], [6.63, 0.48, 7.66], [10.72, 0.88, 4.36], [4.52, 1.96, 1.23], [2.85, 5.44, 1.5], [8.63, 4.11, 0.55], [7.25, 9.01, 9.61], [6.33, 6.51, 6.02], [6.63, 1.28, 4.57], [7.79, 6.72, 0.5], [1.78, 0.04, 10.16], [3.68, 8.11, 9.38], [3.34, 10.45, 7.3], [10.01, 1.27, 0.7], [0.3, 1.87, 8.39], [6.39, 3.69, 7.02], [0.65, 3.15, 4.43], [8.94, 9.14, 7.15], [9.08, 7.95, 2.33], [7.13, 8.9, 5.31], [5.22, 5.12, 0.69], [10.74, 6.46, 0.67], [1.5, 8.71, 0.59], [8.74, 3.79, 8.67], [7.89, 6.35, 8.11], [7.11, 10.77, 0.88], [8.36, 1.38, 9.53], [0.24, 4.29, 9.52], [4.73, 0.14, 10.07], [2.86, 0.3, 4.4], [10.3, 7.11, 8.48], [9.94, 9.15, 0.14], [9.39, 4.02, 3.29], [3.18, 10.32, 1.59], [4.25, 8.03, 0.82], [10.74, 6.55, 6.14], [3.2, 4.25, 7.14], [8.87, 1.92, 6.31], [6.05, 2.63, 9.52], [8.97, 4.82, 5.85], [2.06, 2.06, 6.45], [4.57, 6.5, 3.38], [1.33, 1.28, 2.05], [0.36, 4.04, 6.82]]}}, "density": {"method": "The volume that VASP's r²SCAN+rVV10 gave after the learned potential's quench.", "known_error": "It was 4% from the measured density (root mean square) in 45 oxide glasses and dense films.", "g_per_cm3": 8.97}, "thermal_conductivity": {"method": "Calculated by the harmonic theory of Allen and Feldman, in r²SCAN+rVV10 without spin, by our plane-wave PAW DFT code. That relaxed the cell's atoms again at its volume, to 0.003 eV/Å, and found its force constants by perturbation theory, at 500 eV and Γ. They were interpolated to 4×4×4 wavevectors, with the long-ranged forces of the Born charges. A mode's diffusivity sums its couplings to the others by the heat flux, and we gave that sum's delta function a Gaussian's standard deviation of 1.1 meV, which is four spacings of the lower half of the modes. The modes have Bose–Einstein statistics, and the structure is frozen at every temperature. Anharmonicity, the long free paths of sound waves, any electrons' heat and a film's interfaces are left out.", "known_error": "It usually reads low, and it failed its check on films. For about 55 bulk oxide glasses at room temperature, it gave a median 0.8 of the measured value, and 0.65 to 1.1 for eight in ten. About a quarter of those were measured as diffusivities, which we multiplied by our own heat capacities. For 19 oxide and nitride films the median was 0.8 too, but that range was 0.5 to 1.6, and it predicted the changes between one laboratory's films no better than assuming none. In–Zn and In–Ga–Zn oxides read 0.45 to 0.75, and no oxide of Hf or Zr could be checked. Other temperatures are nearly unchecked, and the cold values can be much lower still, as Si₃N₄'s was at 100 K.", "at_300_k_w_per_m_k": 0.831, "along_x_y_and_z_at_300_k_w_per_m_k": [0.837, 0.823, 0.833], "by_temperature_w_per_m_k": {"100 K": 0.422, "150 K": 0.577, "200 K": 0.691, "250 K": 0.773, "300 K": 0.831, "400 K": 0.903, "500 K": 0.942, "600 K": 0.966}}, "dielectric_response": {"method": "Perturbation theory in r²SCAN+rVV10 by our DFT code, on a shifted 2×2×2 mesh, with the ions' part from the harmonic modes at Γ. One soft mode can dominate that part in a cell.", "known_error": "These weren't themselves checked against measurements. In 356 oxide cells both constants were a median 2% above those of a method in VASP, whose static constant erred by about 25% against measured oxides. That one was 1.6 to 1.8 times too high for five of nine films with much La or Zr, and only 0.4 to 0.6 of the four highest measured constants, those of Nb₂O₅, SrTa₂O₆, LaLuO₃ and a bismuth borate.", "electronic_dielectric_constant": 4.34, "static_dielectric_constant": 20.1, "mean_born_charges_e": {"Hf": 4.97, "La": 4.29, "O": -2.52}}, "run_times": ["r²SCAN+rVV10 relaxation, perturbation theory with a field and Allen–Feldman sums in our DFT code (100 atoms): 836 s on 16 vCPUs (AMD EPYC)."]}